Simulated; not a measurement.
{"film": "amorphous In–Ga–Zn oxide (In:Ga:Zn = 4:2:3)", "defect": "an oxygen vacancy", "method": "Plane-wave PAW DFT in VASP 6.6.1, with the potentials In_d, Ga_d_GW, Zn, O and H, at 450 eV, in a periodic amorphous cell of about 72 metal atoms, made self-consistent at the one k-point (¼, ¼, ¼). Each run begins with a rough one in PBEsol, which in a charged cell gives a BRMIX warning, as it starts from neutral atoms. Every run is a single point at a structure that r²SCAN relaxed in our DFT code, in a cell that a learned potential had quenched. A defect's structure is a minimum from a search about one site. It needn't be the lowest there, nor its charge the stable one. The cell has one defect for about 100 O, and a uniform background cancels any charge. Its O are matched to the perfect film's by the least movement, which also names any vacant site, and a distance from the defect is from the nearest of that site and its H. The O K edge is the absorption of X-rays by one O's 1s electron, in the dipole approximation, as the mean of three polarisations. The cell is made self-consistent, without spin, with a whole 1s electron or half of one taken from that O and from the cell, in the meta-GGA r²SCAN or LAK. With that density held, the empty levels are found at four special k-points. A line's energy is its level, plus the cost in total energy of the whole hole in the same functional, plus one constant for each method, which puts crystalline ZnO's highest peak at 537.6 eV, the median of seven published spectra, which span 1.1 eV. Lines are Gaussians, 1 eV wide at half height, and there are no vibrations or excitations of a second electron. Everything is for 528 to 548 eV. The edge is where the cross-section first reaches 0.25 Mb, the mean energy is weighted by it, and a peak is a maximum that stands out by 3% of the highest. An initial-state shift is the depth of r²SCAN's 1s level with no hole, less the mean in the perfect cell. For that, the levels of the half of the atoms that lie furthest from the defect are aligned with the perfect cell's. The O is the hydroxyl's, or at a vacancy the one within 4 Å whose level the vacancy changes most, up or down. It's compared with the O at the same site of the perfect film. A film's spectrum would be the mean over all its O. The initial-state shifts aren't corrected for the charged defect's periodic images or background. In, Ga and Zn count as bonded to O within 2.65, 2.35 and 2.5 Å, and to H within 2.45, 2.2 and 2.25, and H to O within 1.3.", "film's_making": "The film is modelled by 6 cubic, periodic and stoichiometric cells of 168 atoms, with no surface and no hydrogen of their own. A learned potential cooled each from a melt, at 10 K/ps from 1,900 to 700 K, at no pressure. 2 more of this film's cells were dropped for beginning to crystallise. r²SCAN relaxed the cells to zero pressure, though a cube keeps a shear stress of about 1 GPa, and aged them: it put a vacancy (neutral, and +2) or a proton at each O, or a hydride beside each metal atom, relaxed, undid that and relaxed again, and kept any form that was over 0.04 eV lower with no O–O or metal–metal bond. A wider search can still find lower ones. A sputtered or ALD film isn't made so, and its structure may differ.", "known_errors": "At three sites in r²SCAN with a whole hole, a 3×3×3 mesh in place of the four k-points changed the cross-section by 1% on average, and moved the edge and peaks by at most 0.1 eV, though a faint peak can come or go. No larger cell was tried, and no second code has repeated a spectrum.", "lab_check": "Six measured peaks of crystalline β-Ga₂O₃, In₂O₃ and Mg(OH)₂ were compared with our nearest ones. On the scale that we had fixed beforehand, from the highest peaks of ZnO and MgO, r²SCAN's with a whole hole were 1.0 eV off on average, or 30% of the peaks' spacing, which misses our bar of 15%. That matched different peaks of MgO, so after seeing the spectra we set the scale here on ZnO alone. On it the miss is 0.5 eV (15%) with a whole hole in either functional, which is no fresh test. Half a hole does as well on the oxides, but gives no separate first peak in the hydroxide. The heights weren't checked, and we found no measured spectrum of a film like these or of a defect.", "series": "O K edges: oxygen vacancies in amorphous In–Ga–Zn oxide (In:Ga:Zn = 4:2:3)", "cell": {"name": "cell 6, site 86", "atoms_with_no_defect": "In32 Ga16 Zn24 O96", "side_Å": 13.03, "film's_density_g/cm³": 6.04}, "charge": "+2", "metals_about_the_vacant_site_in_the_perfect_film": "In2GaZn", "atoms_within_4_Å_of_the_defect_or_described_below,_by_their_numbers_in_this_cell,_xyz_in_Å": "the vacant site: 0.00 0.00 0.00; In 18: 1.78 -0.48 0.88; O 158: 0.45 -2.12 0.64; O 126: 1.15 1.98 0.03; Zn 58: -0.91 1.04 1.86; Ga 47: -0.28 2.03 -1.09; O 76: -1.72 1.72 0.13; O 144: -0.71 0.87 -2.43; O 75: 0.59 -0.01 2.61; In 26: -0.99 -2.40 -0.80; O 139: -2.76 -1.21 -0.71; O 109: 0.11 -1.94 -2.45; O 147: 2.88 -1.11 -0.89; O 156: -2.22 -0.19 2.54; In 17: -3.08 0.77 -1.17; Zn 49: 1.98 -2.01 -2.32; O 85: -0.46 2.96 2.21; O 146: 3.27 0.85 1.73; In 1: -3.26 -1.64 1.51; In 24: -0.21 -0.56 -3.94", "about_this_form": ["This form is a minimum in r²SCAN, but not in HSE06. Relaxing it in HSE06 in our DFT code led to another structure, with a move of 1.2 Å and a formation energy about 0.5 eV lower. All values here, HSE06's included, are at r²SCAN's structure.", "A wider search in r²SCAN has since found a lower form at this site and charge."], "O": "atom 76", "is": "the most changed O within 4 Å", "neighbours_(and_how_many_O_each_metal_has)": "Ga at 1.91 Å (4 O), Zn at 2.03 Å (4 O), In at 2.11 Å (4 O), In at 2.22 Å (5 O)", "from_the_defect_Å": 2.43, "in_the_perfect_film": "Ga at 1.92 Å (4 O), In at 2.03 Å (4 O), In at 2.11 Å (5 O), Zn at 2.38 Å (5 O)", "moved_from_there_Å": 0.38, "initial-state_shift_in_r²SCAN_eV": 0.78, "of_which_the_change_from_the_perfect_film_eV": 0.59, "absorption_in_the_perfect_film": {"cross-section_in_Mb_at_every_0.5_eV_from_528_eV": {"r²SCAN, whole hole": "0.00 0.00 0.00 0.00 0.00 0.02 0.06 0.16 0.33 0.48 0.63 0.73 0.69 0.68 0.74 0.75 0.83 0.94 0.92 0.91 0.89 0.84 0.77 0.67 0.62 0.58 0.55 0.50 0.42 0.34 0.30 0.27 0.26 0.28 0.30 0.29 0.29 0.28 0.29 0.31 0.31", "r²SCAN, half a hole": "0.00 0.00 0.00 0.00 0.01 0.04 0.10 0.21 0.33 0.45 0.62 0.70 0.68 0.70 0.73 0.77 0.81 0.89 1.00 1.09 1.10 1.08 0.98 0.91 0.85 0.81 0.77 0.68 0.55 0.45 0.38 0.34 0.35 0.36 0.34 0.34 0.32 0.32 0.33 0.33 0.34", "LAK, whole hole": "0.00 0.00 0.00 0.00 0.00 0.02 0.08 0.17 0.34 0.47 0.61 0.70 0.65 0.67 0.74 0.74 0.82 0.92 0.87 0.86 0.83 0.79 0.74 0.64 0.59 0.56 0.54 0.50 0.42 0.34 0.29 0.26 0.25 0.28 0.30 0.29 0.28 0.27 0.29 0.30 0.31"}, "peaks_in_eV_(and_Mb)": {"r²SCAN, whole hole": "533.5 (0.73), 536.6 (0.94)", "r²SCAN, half a hole": "538.1 (1.10)", "LAK, whole hole": "533.5 (0.70), 536.5 (0.92), 545.0 (0.30)"}, "edge_eV": {"r²SCAN, whole hole": 531.79, "r²SCAN, half a hole": 531.66, "LAK, whole hole": 531.75}, "mean_energy_eV": {"r²SCAN, whole hole": 538.43, "r²SCAN, half a hole": 538.71, "LAK, whole hole": 538.42}}, "absorption_with_the_defect": {"cross-section_in_Mb_at_every_0.5_eV_from_528_eV": {"r²SCAN, whole hole": "0.00 0.00 0.00 0.00 0.00 0.00 0.01 0.04 0.16 0.43 0.70 0.81 0.80 0.79 0.92 0.94 0.91 0.96 0.94 0.89 0.81 0.71 0.65 0.62 0.57 0.54 0.52 0.48 0.48 0.52 0.49 0.40 0.32 0.27 0.27 0.28 0.29 0.31 0.31 0.31 0.31", "r²SCAN, half a hole": "0.00 0.00 0.00 0.00 0.00 0.01 0.03 0.09 0.25 0.45 0.60 0.71 0.75 0.83 0.94 0.91 0.98 1.03 1.05 1.10 1.01 0.91 0.89 0.81 0.77 0.74 0.65 0.61 0.64 0.68 0.62 0.49 0.40 0.37 0.35 0.35 0.37 0.37 0.36 0.35 0.36", "LAK, whole hole": "0.00 0.00 0.00 0.00 0.00 0.00 0.01 0.05 0.19 0.47 0.70 0.77 0.78 0.81 0.95 0.93 0.88 0.89 0.86 0.83 0.78 0.68 0.62 0.59 0.53 0.51 0.50 0.47 0.47 0.51 0.49 0.39 0.31 0.27 0.27 0.28 0.29 0.31 0.31 0.30 0.31"}, "peaks_in_eV_(and_Mb)": {"r²SCAN, whole hole": "533.7 (0.82), 535.3 (0.95), 536.6 (0.96), 542.6 (0.52)", "r²SCAN, half a hole": "537.4 (1.10), 542.4 (0.68)", "LAK, whole hole": "535.2 (0.96), 542.6 (0.51)"}, "edge_eV": {"r²SCAN, whole hole": 532.2, "r²SCAN, half a hole": 532.01, "LAK, whole hole": 532.13}, "mean_energy_eV": {"r²SCAN, whole hole": 538.55, "r²SCAN, half a hole": 538.86, "LAK, whole hole": 538.52}}, "change_from_the_perfect_film_eV": {"edge": {"r²SCAN, whole hole": 0.41, "r²SCAN, half a hole": 0.35, "LAK, whole hole": 0.38}, "mean energy": {"r²SCAN, whole hole": 0.12, "r²SCAN, half a hole": 0.15, "LAK, whole hole": 0.1}}, "run_times": ["r²SCAN ground state, with core levels and field gradients, in VASP, 2 runs (167 to 168 atoms): 461 to 496 s each on 16 vCPUs (AMD EPYC).", "r²SCAN single point with a core hole, and its absorption at that density, in VASP, 2 runs (167 to 168 atoms): 1,765 to 2,847 s each on 16 vCPUs (AMD EPYC, Intel Xeon).", "r²SCAN single point with half a core hole, and its absorption at that density, in VASP, 2 runs (167 to 168 atoms): 2,105 to 3,178 s each on 16 vCPUs (AMD EPYC, Intel Xeon).", "LAK single point with a core hole, and its absorption at that density, in VASP, 2 runs (167 to 168 atoms): 1,558 to 2,577 s each on 16 vCPUs (AMD EPYC, Intel Xeon).", "LAK ground state, with core levels and field gradients, in VASP, 2 runs (167 to 168 atoms): 709 to 731 s each on 16 vCPUs (AMD EPYC, Intel Xeon)."]}